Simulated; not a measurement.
{"formula": "La5Si2As2", "space_group": "Cmce", "property": "magnetic ground state among collinear orders", "method": {"name": "r²SCAN+rVV10", "program": "dft", "known_error": "On metals with no moment on V to Ni or in an f shell in our tests, it told rightly whether a magnet has a net moment or is an antiferromagnet in 4 of 7, gave moments to 7 of 18 that have no magnetic order, and made weak magnets' moments several times too large. Its competing phases and elements may have used any of our builds. Put on one zero, their energies agreed within 0.13 meV per atom in nine of ten, but about one magnetic run in fifty ended in another state."}, "notes": ["The moments are spins alone, and a site's is that within a sphere whose radius is about 0.4 of its atom's shortest bond.", "A label such as La1 counts that element's sites, in the structure's order."], "caution": "Some of these results are doubtful; see the notes after them.", "structure": {"cell": {"a": 15.324, "b": 8.023, "c": 8.106}, "sites": [["La", "4a", 0, 0, 0], ["La", "16g", 0.1388, 0.1767, 0.3285], ["Si", "8f", 0, 0.1107, 0.611], ["As", "8d", 0.203, 0, 0]], "relaxed_in": "r²SCAN+rVV10", "starting_structure": "a calculated one from the Alexandria database"}, "values": {"magnetic_order": "ferromagnetic", "kind_of_order_is_decided_in_this_method": true, "net_moment_μB_per_formula_unit": 1.14, "magnetisation_T": 0.053, "site_moments_μB": {"La1": 0.2, "La2": 0.07}, "spin_polarisation_at_fermi_level_percent": -4, "list_of_orders": [{"order": "parallel spins", "energy_meV_per_magnetic_atom": 0}, {"order": "spins opposed in all of the La1–La1 pairs at 8.65 Å", "energy_meV_per_magnetic_atom": 6.7}, {"order": "no moments", "energy_meV_per_magnetic_atom": 9.8}]}, "ground_state": {"method": "r²SCAN+rVV10", "program": "dft", "energy_above_hull_meV_per_atom": 13}, "notes_on_the_results": {"notes": ["By their coarse meshes of k-points, the list's energies can be several meV off.", "The polarisation is averaged over about 0.1 eV, and is negative since it favours the minority spin.", "DFT often gives a metal weak moments that the real one lacks, so this one's may not be real.", "This is the lowest state found from eight collinear starts. The list's distances and energies, per magnetic atom, are from rougher runs with fewer k-points, on the structure relaxed from parallel spins. With the full k-points, and relaxed only where that promised a gain, the best other state lies 7.8 meV per magnetic atom higher. Most of the moment lies outside the spheres of the atoms that count as magnetic, so these energies aren't couplings between those atoms' spins. The atoms that count as magnetic here are 1/5 of the La."]}}